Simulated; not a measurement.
{"formula": "CeCuAl", "space_group": "P-62m", "property": "electric field gradients and quadrupole couplings", "method": {"name": "r²SCAN", "program": "dft", "known_error": "In our tests on 74 crystals, none a known magnet or with a U, 83 quadrupole couplings lay typically 10% from the measured ones, but small ones can be far off, and in four salts with nearly degenerate d orbitals Fe's Mössbauer splittings were mostly 1.6 to 3 times too large."}, "notes": ["The gradients are for atoms at rest. Vzz is the tensor's principal value of largest size. A coupling is the size of eQVzz/h, for the isotope's tabulated quadrupole moment Q (Stone, IAEA, INDC(NDS)-0833, 2021). A site's number counts its element's sites in the structure's order.", "Spin–orbit coupling is left out, which can move the gradients at and beside Ce. In our tests it moved some heavy elements' by next to nothing, and Bi's in Bi₂Se₃ by over half.", "The remaining notes are on the crystal's structure and ground state.", "r²SCAN leaves the 4f electron of trivalent Ce at the Fermi level, which can make an insulator a metal. A partly filled 4f shell has several states in r²SCAN, and a calculation can end in one that is up to 0.1 eV per atom above the lowest.", "r²SCAN can give a metal moments that are too large, or that the real one lacks, and can choose the wrong order."], "caution": "Some of these results are doubtful; see the notes after them.", "values": {"sites": {"Ce": {"Vzz_1e21_V_per_m2": null}, "Cu1": {"Vzz_1e21_V_per_m2": -0.62, "asymmetry": 0.11, "Vzz_axis": "along c", "isotope": "63Cu", "quadrupole_coupling_size_MHz": 3.3, "highest_NQR_line_MHz": 1.65}, "Cu2": {"Vzz_1e21_V_per_m2": 4.93, "asymmetry": 0.06, "Vzz_axis": "along c", "isotope": "63Cu", "quadrupole_coupling_size_MHz": 26.2, "highest_NQR_line_MHz": 13.1}, "Al": {"Vzz_1e21_V_per_m2": 0.7, "asymmetry": 0.52, "isotope": "27Al", "quadrupole_coupling_size_MHz": 2.48, "highest_NQR_line_MHz": 0.71}}}, "structure": {"cell": {"a": 7.035, "c": 4.231}, "sites": [["Ce", "3f", 0.4238, 0, 0], ["Cu", "1a", 0, 0, 0], ["Cu", "2d", "1/3", "2/3", 0.5], ["Al", "3g", 0.7701, 0, 0.5]], "relaxed_in": "r²SCAN", "starting_structure": "a calculated one from the Materials Project"}, "ground_state": {"method": "r²SCAN", "program": "dft", "energy_above_hull_meV_per_atom": 5, "magnetic_order": "antiferromagnetic"}, "notes_on_the_results": {"notes": ["In 10²¹ V/m², Vzz comes out as +9.35 (asymmetry 0.62) at Ce. That isn't given as a value, since the f shell may be partly filled, and this calculation can't be relied on for which of its orbitals are filled.", "By Löwdin's projections, Cu1's d orbitals hold 9.66 electrons, and dxy + dx²−y² − (dxz + dyz)/2 − dz² is +0.03, with z along the axis of Vzz; Cu2's d orbitals hold 9.65 electrons, and dxy + dx²−y² − (dxz + dyz)/2 − dz² is +0.03, with z along the axis of Vzz. These counts move charge from anions to cations, so they compare only between sites with like neighbours, and to about 0.03 electron. A positive imbalance makes Vzz more positive, but uneven p orbitals, which aren't counted, often outweigh it.", "At Al, a coarser mesh of k-points may change the gradient by up to a quarter, or by 0.04 × 10²¹ V/m² where it is small.", "The gradients are those of the magnetic state, whose order, uneven filling of the orbitals or slight distortion can give a site a gradient or an asymmetry that the structure's symmetry forbids. Where it makes a site's atoms differ, the largest is given. Vzz runs from +4.59 to +4.93 at Cu2 and from +8.64 to +9.35 at Ce. An NQR line leaves out the hyperfine field of that order, which would split it.", "The remaining notes are on the crystal's structure and ground state.", "The crystal lies 5 meV per atom above another structure of this formula, one built by analogy with a form of CeAuAl, in space group Pnma.", "In its magnetic order, a distortion shifts atoms by up to 0.01 Å, which is averaged out in the structure that is given."]}, "run_times": {"this_property": ["r²SCAN single point with electric field gradients (18 atoms, 528 k-points, spin-polarised): 16 min on 32 vCPUs (AMD EPYC).", "r²SCAN single point with electric field gradients (18 atoms, 240 k-points, spin-polarised): 12 min on 16 vCPUs (AMD EPYC).", "r²SCAN single point (18 atoms, 288 k-points, spin-polarised): 19 min on 16 vCPUs (AMD EPYC).", "Together these used 16 vCPU-hours."]}}